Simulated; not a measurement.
{"formula": "SrIr4In2Ge4", "space_group": "I-42m", "property": "Bader charges", "method": {"name": "r²SCAN, with Bader's analysis of the density", "program": "our DFT code", "known_error": "In our tests on over 100 crystals, our DFT code's and VASP's mean charges of an element differed by 0.01 e in the median, and by about 0.3 e at most, in perchlorates, where our DFT code's match a calculation with all the electrons."}, "notes": ["A Bader charge is not an oxidation state: in a salt it's usually smaller, and in an alloy it also counts how the atoms share the space.", "Our own script averages the atoms' charges, and gives any maximum of the density on a bond between two like atoms of a non-metal or metalloid to those atoms.", "The values leave out spin–orbit coupling.", "The remaining notes are on the crystal's structure and ground state.", "In an intermetallic compound, boride, carbide or silicide of a transition metal, the gap in r²SCAN can be too wide as well as too narrow."], "structure": {"cell": {"a": 6.957, "c": 8.74}, "sites": [["Sr", "2a", 0, 0, 0], ["Ir", "8i", 0.1573, 0.1573, 0.3969], ["In", "4c", 0, 0.5, 0], ["Ge", "8i", 0.1832, 0.1832, 0.6931]], "relaxed_in": "r²SCAN", "starting_structure": "a calculated one, made by putting other elements into a structure from the Materials Project or the Crystallography Open Database and relaxing it with the learned potential PET-OMat"}, "values": {"mean_charges_e": {"Sr": 1.42, "Ir": -1.02, "In": 0.67, "Ge": 0.33}, "mean_basin_volumes_Å3": {"Sr": 18.1, "Ir": 21.9, "In": 19.3, "Ge": 16.8}}, "ground_state": {"method": "r²SCAN", "program": "our DFT code", "energy_above_hull_meV_per_atom": 0, "magnetic_order": "none"}, "run_times": {"this_property": ["Our DFT code, r²SCAN single point with Bader charges (11 atoms, 192 k-points): 35 s on 4 vCPUs (AMD EPYC)."]}}